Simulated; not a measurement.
{"formula": "Ba3Tm4O9", "space_group": "R32", "property": "large polarons", "method": {"name": "r²SCAN, by Fröhlich's model and Feynman's solution of it, from the band masses, the Born charges and the vibrations at Γ", "program": "our DFT code", "known_error": "In our tests on six simple semiconductors and halides, the electrons' coupling lay within 20% of the value that follows from measurements in five (listed by Devreese, arXiv:cond-mat/0004497) and was half of it in CuCl (whose measured phonon we took from memory), and holes, edges of d or f bands and compounds of Pb, Bi or Po weren't tested; none of those tests used our PAW files with 4f in the core."}, "notes": ["With 4f held in the core, the band edges are those of the other electrons, and the real crystal may have a 4f level between them.", "Masses are in electron masses, at the polar phonons' energy from each band edge, and α is the Fröhlich coupling. The model leaves out short-range forces, which can trap a carrier whatever its α.", "Here k is in the reciprocal vectors of the cell that is given.", "The remaining notes are on the crystal's structure and ground state.", "A real form can lie above another if it is made at high pressure or temperature. DFT can also misrank two forms, as r²SCAN puts rutile above anatase, and hcp Co above bcc.", "Tm is calculated as trivalent, with its 4f electrons held in the core, so their moment and levels are left out. Its PAW file is pslibrary's, regenerated with an added f projector that was set by agreement with VASP.", "Tm's empty 4f level may really lie below the conduction band, and narrow the gap.", "The gap in r²SCAN is usually too narrow, unless a real 4f level lies inside it."], "caution": "Some of these results are doubtful; see the notes after them.", "structure": {"cell": {"a": 6.012, "c": 24.972}, "sites": [["Ba", "3a", 0, 0, 0], ["Ba", "6c", 0, 0, 0.418], ["Tm", "6c", 0, 0, 0.1571], ["Tm", "6c", 0, 0, 0.2819], ["O", "9d", 0.5519, 0, 0], ["O", "18f", 0.0129, 0.4593, 0.4438]], "relaxed_in": "r²SCAN", "starting_structure": "a measured one from the Crystallography Open Database"}, "values": {"electron_frohlich_coupling": null, "electron_polaron_binding_meV": null, "electron_polaron_mass_m_e": null, "hole_frohlich_coupling": null, "hole_polaron_binding_meV": null, "hole_polaron_mass_m_e": null, "mean_longitudinal_polar_phonon_meV": null}, "ground_state": {"method": "r²SCAN", "program": "our DFT code", "energy_above_hull_meV_per_atom": 10, "magnetic_order_without_4f_moments": "none"}, "notes_on_the_results": {"notes": ["A polar vibration is so soft that the coupling depends on small errors in the forces. The lowest polar one lies at 22 cm⁻¹, and its kinetic energy is 75% Ba and 18% O. Adding (2.5 meV)² to the square of each vibration's energy changes the coupling by more than our limit of 8%.", "ε∞ is 3.92 and ε₀ is too large to be sure of, and 1/ε∞ − 1/ε₀, as a mean over directions, is 0.224. The longitudinal polar modes that screen most lie between 11 and 76 meV. One mean stands for them only roughly. Of all this, only ε∞ counts as a value.", "Electrons, at Γ: the conductivity mass is 0.63, and α uses ⟨√m⟩² = 0.65. Summed over the polar modes, α is 3.56, and with a mean phonon of 42 meV the length √(ħ/2mω) is 11.8 Å. The polaron is bound by 157 meV, and its mass is 1.5. Another valley at a point near k = (0.5, 0, 0.5), 0.09 eV further from the gap, is left out. None of these numbers for the electrons counts as a value, since they rest on that soft vibration.", "Holes, at Γ: the conductivity mass is 1.3, and α uses ⟨√m⟩² = 1.4. Summed over the polar modes, α is 5.23, and with a mean phonon of 42 meV the length √(ħ/2mω) is 7.9 Å. The polaron is bound by 239 meV, and its mass is 12. With the band's anisotropy, the coupling is taken to add to the polaron's mass as α = 6.47 would in a round band. By direction and band, the masses run from about 0.63 to 2.5 or more, so one mass stands for them only roughly. The polaron's mass is unsure, since at so strong a coupling it rises steeply with any error in α, and the carrier may trap itself. Another valley at the zone-boundary point k = (0, 0, 1.5), 0.07 eV further from the gap, is left out. None of these numbers for the holes counts as a value, since they rest on that soft vibration.", "The remaining notes are on the crystal's structure and ground state.", "The crystal's relaxation began in space group R3 with 16 atoms in the primitive cell, and ended within 0.03 Å of the higher symmetry of space group R32.", "The crystal lies 10 meV per atom above another structure of this formula, one from our own calculations in space group R3."]}, "run_times": {"this_property": ["Our DFT code, r²SCAN DFPT Γ-point phonons, permittivity and Born charges with their ground state (16 atoms, 49 k-points, 64-point k-mesh for the field's response in a reduced basis): 9.2 min on 16 vCPUs (AMD EPYC).", "Our DFT code, r²SCAN single point with band energies (16 atoms, 49 k-points, bands at 77 k-points): 15 s on 16 vCPUs (AMD EPYC).", "Our DFT code, r²SCAN single point with band energies, 6 runs (16 atoms, 49 k-points): from 21 s (bands at 18 k-points) to 29 s (bands at 22 k-points) on 4 vCPUs (AMD EPYC), summing to 2.4 min.", "Together these used 2.7 vCPU-hours."]}}